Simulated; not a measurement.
{"material": "amorphous Si₆₉Al₃₁ oxynitride with 26% N", "family": "silicate, aluminate and oxynitride glasses", "design": {"Al": 31, "Mg": 0, "Sr": 0, "La": 0, "Y": 0, "Sc": 0, "Ta": 0, "Ti": 0, "nitrogen": 26}, "nominal_atomic_percent": {"Si": 26.21, "Al": 11.78, "O": 45.89, "N": 16.12}, "method": "A learned potential (a NEP fitted to r²SCAN) cooled 16 melts of about 402 atoms from 3968 K at 7 K/ps in LAMMPS. Anions were kept from pairing in the melts, and any percentage of N in the name is of the anions. The densities and neighbours are the potential's, at 300 K, over the 16 that stayed amorphous. The mean coordination counts the anions around a cation, which lie within 2.4 Å of Al and 2.1 Å of Si, or 0.1 Å more for nitrogen. The neighbours are counted in the same way. The rest are means over small cells, which the potential quenched faster. r²SCAN in the DFT code relaxed the atoms without spin, in a cell whose volume the potential had set, and HSE06 was run on the result. A gap lies between a cell's highest filled and lowest empty levels at Γ, so tail and defect states count. The formation energy is from the elements' crystals and O₂ and N₂ molecules, with no correction. The quench is many orders of magnitude faster than any real melt's, and the glass has no hydrogen or pores, so a deposited film may be denser or lighter. This composition may crystallise, unmix or lose nitrogen when it is really melted.", "check_against_measurements": {"summary": "This method's density was compared with 56 measurements on bulk silicate, aluminate and oxynitride glasses, of which 23 were new after the potential's last refit. It was 4% low on average and 11% low at worst, in the only glass with Ta, and a change between two glasses was off by 3.7% (root mean square). Only one glass had Ti, and every one with nitrogen also had Mg, Sr, Sc, Y or La. The number density is the same quantity over the known mean mass, so it has the same errors. No deposited film was compared, and nor was any gap, formation energy or coordination number.", "properties": {"density": {"bar": "met", "least_change_taken_as_resolved": "8%"}, "number density": {"bar": "met", "least_change_taken_as_resolved": "8%"}}}, "density_g_per_cm3": {"mean": 2.636, "standard_error": 0.012}, "atoms_per_nm3": {"mean": 78.813, "standard_error": 0.374}, "mean_coordination": {"mean": 4.066, "standard_error": 0.005}, "formation_energy_ev_per_atom": {"mean": -2.413, "standard_error": 0.009}, "r2scan_gap_ev": {"mean": 3.819, "standard_error": 0.087}, "hse06_gap_ev": {"mean": 4.771, "standard_error": 0.095}, "each_glass_density_g_per_cm3": [2.627, 2.684, 2.678, 2.661, 2.67, 2.678, 2.564, 2.636, 2.568, 2.572, 2.688, 2.617, 2.557, 2.635, 2.619, 2.715], "neighbours": {"Al": {"O": {"number": 3.124, "distance_angstrom": 1.822}, "N": {"number": 1.086, "distance_angstrom": 1.894}}, "Si": {"O": {"number": 2.585, "distance_angstrom": 1.642}, "N": {"number": 1.417, "distance_angstrom": 1.729}}}, "small_cells": {"asked": 6, "relaxed": 6, "with_hse06": 6, "whose_relaxation_ended_early": 0, "with_crystalline_order": 0}, "run_times": ["a learned potential's quench at 7 K/ps in LAMMPS, 4 melts to a run, 4 runs (400 to 403 atoms): 3,716 to 5,460 s each on 4 vCPUs (AMD EPYC).", "a learned potential's quench of 6 small cells in LAMMPS (79 atoms): 296 s on 4 vCPUs (Intel Xeon).", "r²SCAN relaxation, 6 runs (79 atoms): 13 to 44 s each on 16 vCPUs (AMD EPYC, Intel Xeon).", "r²SCAN single point, 6 runs (79 atoms): 6 to 12 s each on 16 vCPUs (AMD EPYC, Intel Xeon).", "HSE06 single point, 6 runs (79 atoms): 11 to 38 s each on 16 vCPUs (AMD EPYC, Intel Xeon)."]}